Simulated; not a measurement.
{"formula": "Sc3Zr3CuTe2", "space_group": "P-62m", "property": "Bader charges", "method": {"name": "r²SCAN, with Bader's analysis of the density", "program": "our DFT code", "known_error": "In our tests on over 100 crystals, our DFT code's and VASP's mean charges of an element differed by 0.01 e in the median, and by about 0.3 e at most, in perchlorates, where our DFT code's match a calculation with all the electrons."}, "notes": ["A Bader charge is not an oxidation state: in a salt it's usually smaller, and in an alloy it also counts how the atoms share the space.", "Our own script averages the atoms' charges, and gives any maximum of the density on a bond between two like atoms of a non-metal or metalloid to those atoms.", "Electrons between the atoms, as in an electride, count as an atom's unless the density has a maximum there.", "The values leave out spin–orbit coupling."], "values": {"mean_charges_e": {"Sc": 1.33, "Zr": 0.61, "Cu": -2.12, "Te": -1.85}, "mean_basin_volumes_Å3": {"Sc": 12.6, "Zr": 21.5, "Cu": 25.2, "Te": 32.2}}, "structure": {"cell": {"a": 7.761, "c": 3.677}, "sites": [["Sc", "3f", 0.2432, 0, 0], ["Zr", "3g", 0.5953, 0, 0.5], ["Cu", "1b", 0, 0, 0.5], ["Te", "2c", "1/3", "2/3", 0]], "relaxed_in": "r²SCAN", "starting_structure": "a calculated one from the Open Quantum Materials Database"}, "ground_state": {"method": "r²SCAN", "program": "our DFT code", "energy_above_hull_meV_per_atom": 44, "magnetic_order": "none"}, "run_times": {"this_property": ["Our DFT code, r²SCAN single point with Bader charges (9 atoms, 686 k-points): 48 s on 4 vCPUs (Intel Xeon)."]}}